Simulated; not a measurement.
{"formula": "Zr6CO", "space_group": "R32", "property": "orbital make-up of the electronic states", "method": {"name": "r²SCAN, with Löwdin's projections of the states", "program": "our DFT code", "known_error": "In our tests on 61 crystals, our DFT code and VASP agreed within 0.05 eV on a centre and 1 point on a share nine times in ten, but another choice of orbitals often changes a share by 10 to 60% of itself, and typically moves a centre by 0.1 eV, or by 0.3 for an early metal's d and 0.7 for a metal's p."}, "notes": ["Our DFT code projects the states on free atoms' orbitals, made orthogonal by Löwdin's method, and our own script averages over energy, so counts and shares are approximate.", "A shell's centre is the mean energy of the middle 80% of its filled states, over all its element's atoms, and its marks are the means around their 10% and 90% points. Its count includes its share of the bonds, so a formally empty shell has one too.", "What a shell has below the lowest energy that is counted, as in the 2s bands of N, O and F, is left out, so its count can be short.", "Energies are from the Fermi level, and states are counted down to −12 eV. A shell may have gaps between its marks, so its centre is a mean and needn't be a level. Weight in a distant band can pull a mark far out, and the centre too.", "Densities of states are of both spins, and are converged to about 5%, except beside narrow peaks and in dips. Those at the Fermi level are averaged over about 0.1 eV, so beside a steep edge they take in its tail.", "The rest of the states lies in shells that aren't named, such as most elements' outer s, or in no orbital, as between the atoms. Most metals' empty p shells aren't projected on, so their neighbours' counts and shares take in part of that weight."], "caution": "The crystal's structure or ground state is in some doubt; see the notes after the results.", "values": {"filled_shells": {"Zr 4d": {"electrons_per_atom": 2.9, "centre_eV": -1.62, "lower_mark_eV": -5.0, "upper_mark_eV": -0.4}, "C 2p": {"electrons_per_atom": 3.3, "centre_eV": -3.18, "lower_mark_eV": -4.2, "upper_mark_eV": -1.4}, "O 2p": {"electrons_per_atom": 4.8, "centre_eV": -6.94, "lower_mark_eV": -7.3, "upper_mark_eV": -5.7}}, "states_at_the_fermi_level_per_eV_per_atom": 0.87, "mean_states_per_eV_per_atom_in_ranges_from_the_fermi_level": {"−1.5 to 0 eV": 0.96, "−0.3 to 0 eV": 0.65, "0 to 0.3 eV": 0.73, "0 to 1.5 eV": 0.75}, "shares_at_the_fermi_level_percent": {"Zr 4d": 87, "C 2p": 3, "O 2p": 1, "the rest": 9}, "states_at_the_fermi_level_per_eV_per_atom_of_its_element": {"Zr 4d": 1.01, "C 2p": 0.22, "O 2p": 0.05}}, "structure": {"cell": {"a": 5.693, "c": 31.79}, "sites": [["Zr", "9d", 0.3444, 0, 0], ["Zr", "9e", 0.3447, 0, 0.5], ["Zr", "18f", 0.003, 0.6547, 0.4172], ["C", "6c", 0, 0, 0.2908], ["O", "6c", 0, 0, 0.126]], "relaxed_in": "r²SCAN", "starting_structure": "a calculated one, made by putting other elements into a structure from the Materials Project or the Crystallography Open Database and relaxing it with the learned potential PET-OMat"}, "ground_state": {"method": "r²SCAN", "program": "our DFT code", "energy_above_hull_meV_per_atom": 51, "magnetic_order": "none"}, "notes_on_the_results": {"notes": ["Within 1.5 eV of the Fermi level the density of states, per eV and atom and averaged over about 0.1 eV, is highest (1.23) at −1.30 eV. It stays above half of that from −2.08 to −0.28 eV. Within 1.5 eV of the Fermi level it is lowest (0.37) at +0.30 eV.", "The remaining notes are on the crystal's structure and ground state.", "Another structure of this formula, one from Alexandria in space group P-31c, lies 12 meV per atom below the crystal."]}, "run_times": {"this_property": ["Our DFT code, r²SCAN single point with density of states (16 atoms, 7×7×7 k-mesh, 14×14×14 k-mesh for the density of states): 98 s on 16 vCPUs (AMD EPYC)."]}}